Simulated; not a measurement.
{"formula": "Li8InO6", "space_group": "R-3", "property": "orbital make-up of the electronic states", "method": {"name": "r²SCAN, with Löwdin's projections of the states", "program": "our DFT code", "known_error": "In our tests on 61 crystals, our DFT code and VASP agreed within 0.05 eV on a centre and 1 point on a share nine times in ten, but another choice of orbitals often changes a share by 10 to 60% of itself, and typically moves a centre by 0.1 eV, or by 0.3 for an early metal's d and 0.7 for a metal's p."}, "notes": ["Our DFT code projects the states on free atoms' orbitals, made orthogonal by Löwdin's method, and our own script averages over energy, so counts and shares are approximate.", "A shell's centre is the mean energy of the middle 80% of its filled states, over all its element's atoms, and its marks are the means around their 10% and 90% points. Its count includes its share of the bonds, so a formally empty shell has one too.", "What a shell has below the lowest energy that is counted, as in the 2s bands of N, O and F, is left out, so its count can be short.", "Energies are from the Fermi level, and states are counted down to −12 eV, or −17 for In 5s. A shell may have gaps between its marks, so its centre is a mean and needn't be a level. Weight in a distant band can pull a mark far out, and the centre too.", "Densities of states are of both spins, and are converged to about 5%, except beside narrow peaks and in dips. Those at the Fermi level are averaged over about 0.1 eV, so beside a steep edge they take in its tail.", "The rest of the states lies in shells that aren't named, such as most elements' outer s, or in no orbital, as between the atoms. Most metals' empty p shells aren't projected on, so their neighbours' counts and shares take in part of that weight.", "These states are calculated without spin–orbit coupling, which would split In 5p."], "caution": "The crystal's structure or ground state is in some doubt; see the notes after the results.", "values": {"filled_shells": {"In 5s": {"electrons_per_atom": 0.6, "centre_eV": -4.64, "lower_mark_eV": -12.1, "upper_mark_eV": -4.2}, "In 5p": {"electrons_per_atom": 0.8, "centre_eV": -2.62, "lower_mark_eV": -3.1, "upper_mark_eV": -1.7}, "O 2p": {"electrons_per_atom": 5.3, "centre_eV": -1.3, "lower_mark_eV": -3.0, "upper_mark_eV": -0.3}}, "states_at_the_fermi_level_per_eV_per_atom": 0.46, "mean_states_per_eV_per_atom_in_ranges_from_the_fermi_level": {"−1.5 to 0 eV": 0.91, "−0.3 to 0 eV": 0.55, "0 to 0.3 eV": 0.22, "0 to 1.5 eV": 0.044}, "shares_at_the_fermi_level_percent": {"O 2p": 96, "the rest": 4}, "states_at_the_fermi_level_per_eV_per_atom_of_its_element": {"In 5s": 0.001, "In 5p": 0.005, "O 2p": 1.11}}, "structure": {"cell": {"a": 5.475, "c": 15.5}, "sites": [["Li", "6c", 0, 0, 0.3454], ["Li", "18f", 0.0169, 0.3655, 0.8795], ["In", "3a", 0, 0, 0], ["O", "18f", 0.0086, 0.3548, 0.7502]], "relaxed_in": "r²SCAN", "starting_structure": "a calculated one from the Open Quantum Materials Database"}, "ground_state": {"method": "r²SCAN", "program": "our DFT code", "energy_above_hull_meV_per_atom": 59, "magnetic_order": "ferromagnetic", "kind_of_order_is_decided_in_this_method": false}, "notes_on_the_results": {"notes": ["Within 1.5 eV of the Fermi level the density of states, per eV and atom and averaged over about 0.1 eV, is highest (1.34) at −0.55 eV. It stays above half of that from −1.68 to −0.23 eV, which reaches beyond those 1.5 eV. Within 1.5 eV of the Fermi level it is lowest (0.000) at the upper end of that range.", "The remaining notes are on the crystal's structure and ground state.", "DFT often gives a metal weak moments that the real one lacks, so this one's may not be real.", "The ground state's Fermi level lies about 0.2 eV below a gap of about 4.9 eV, with 1 hole between them for every 15 atoms. The crystal's carriers and moments are those of holes in its anions' p bands. A functional without exact exchange spreads such holes too far, and so can a hybrid on the same symmetric structure. A real crystal would probably trap them, on single anions or in bonds between two, and not be a magnetic metal."]}, "run_times": {"this_property": ["Our DFT code, r²SCAN single point with density of states (15 atoms, 8×8×8 k-mesh, 15×15×15 k-mesh for the density of states, spin-polarised): 56 s on 16 vCPUs (Intel Xeon)."]}}